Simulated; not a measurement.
{"formula": "NiBi3", "space_group": "Pnma", "property": "shifts of the vibrations at Γ with pressure", "method": {"name": "harmonic modes at Γ, from force constants by displacements in r²SCAN+rVV10, in cells with 2% less and more volume, with the shape and atoms relaxed", "program": "The DFT code, with our own scripts for the modes and their slopes", "known_error": "In our only test on a metal, Sb, the slope was nearly twice the measured one, while in 14 insulators without moments, half of 62 measured slopes, all under 10 cm⁻¹ per GPa, were met within 0.4."}, "notes": ["A Grüneisen parameter is −d ln ν/d ln V, and a slope is that times the frequency over the bulk modulus, both at zero pressure and 0 K.", "Under 50 cm⁻¹ neither a Grüneisen parameter nor a slope counts as a value, since a small error in the forces can change them much.", "In our tests, two codes' Grüneisen parameters differed by up to 0.15 for lines above 170 cm⁻¹, and mostly by up to 0.4 for those from 90 to 150, and none under 90 was compared. For a line near 90 cm⁻¹ that pressure softens fast, they were −5.9 and −4.4.", "In our tests on 20 non-magnetic metals in r²SCAN, 1.5 times the k-points along each axis changed the highest line's Grüneisen parameter by 3% or less in 18, and by 10 and 14% in the other two.", "The k-points can move a metal's low modes far: in our tests a denser mesh raised one by half in one metal, and made a large imaginary one real in another.", "The vibrations are calculated without spin–orbit coupling, which can shift them with such heavy atoms."], "caution": "Some of these results are doubtful; see the notes after them.", "structure": {"cell": {"a": 8.84, "b": 4.139, "c": 11.42}, "sites": [["Ni", "4c", 0.0901, 0.25, 0.0176], ["Bi", "4c", 0.3061, 0.25, 0.3873], ["Bi", "4c", 0.3828, 0.25, 0.083], ["Bi", "4c", 0.4044, 0.25, 0.6736]], "relaxed_in": "r²SCAN+rVV10", "starting_structure": "a calculated one from the Materials Project"}, "values": {"highest_mode_slope_cm-1_per_GPa": -0.8, "highest_mode_gruneisen_parameter": -0.15, "least_gruneisen_parameter_of_modes_from_50_cm-1": null, "modes": [{"frequency_cm-1": 19, "symmetry": "B1u", "allowed_in": "infrared", "gruneisen_parameter": null, "slope_cm-1_per_GPa": null, "kinetic_energy_and_motion": "Bi 93%"}, {"frequency_cm-1": 22, "symmetry": "Au", "allowed_in": "neither Raman nor infrared", "gruneisen_parameter": null, "slope_cm-1_per_GPa": null, "kinetic_energy_and_motion": "Bi 96%"}, {"frequency_cm-1": 23, "symmetry": "Ag", "allowed_in": "Raman", "gruneisen_parameter": null, "slope_cm-1_per_GPa": null, "kinetic_energy_and_motion": "Bi 99%"}, {"frequency_cm-1": 31, "symmetry": "B2g", "allowed_in": "Raman", "gruneisen_parameter": null, "slope_cm-1_per_GPa": null, "kinetic_energy_and_motion": "Bi 99%"}, {"frequency_cm-1": 36, "symmetry": "B1u", "allowed_in": "infrared", "gruneisen_parameter": null, "slope_cm-1_per_GPa": null, "kinetic_energy_and_motion": "Bi 93%"}, {"frequency_cm-1": 37, "symmetry": "B2u", "allowed_in": "infrared", "gruneisen_parameter": null, "slope_cm-1_per_GPa": null, "kinetic_energy_and_motion": "Bi 94%"}, {"frequency_cm-1": 38, "symmetry": "B3u", "allowed_in": "infrared", "gruneisen_parameter": null, "slope_cm-1_per_GPa": null, "kinetic_energy_and_motion": "Bi 93%"}, {"frequency_cm-1": 41, "symmetry": "Ag", "allowed_in": "Raman", "gruneisen_parameter": null, "slope_cm-1_per_GPa": null, "kinetic_energy_and_motion": "Bi 99%"}, {"frequency_cm-1": 42, "symmetry": "Au", "allowed_in": "neither Raman nor infrared", "gruneisen_parameter": null, "slope_cm-1_per_GPa": null, "kinetic_energy_and_motion": "Bi 91%"}, {"frequency_cm-1": 46, "symmetry": "B3g", "allowed_in": "Raman", "gruneisen_parameter": null, "slope_cm-1_per_GPa": null, "kinetic_energy_and_motion": "Bi 100%"}, {"frequency_cm-1": 46, "symmetry": "B1g", "allowed_in": "Raman", "gruneisen_parameter": null, "slope_cm-1_per_GPa": null, "kinetic_energy_and_motion": "Bi 100%"}, {"frequency_cm-1": 48, "symmetry": "B3u", "allowed_in": "infrared", "gruneisen_parameter": null, "slope_cm-1_per_GPa": null, "kinetic_energy_and_motion": "Bi 95%"}, {"frequency_cm-1": 50, "symmetry": "B2g", "allowed_in": "Raman", "gruneisen_parameter": null, "slope_cm-1_per_GPa": null, "kinetic_energy_and_motion": "Bi 98%"}, {"frequency_cm-1": 52, "symmetry": "B3g", "allowed_in": "Raman", "gruneisen_parameter": 1.0, "slope_cm-1_per_GPa": 1.4, "kinetic_energy_and_motion": "Bi 94%"}, {"frequency_cm-1": 57, "symmetry": "Ag", "allowed_in": "Raman", "gruneisen_parameter": 2.0, "slope_cm-1_per_GPa": 3.0, "kinetic_energy_and_motion": "Bi 97%"}, {"frequency_cm-1": 59, "symmetry": "B1g", "allowed_in": "Raman", "gruneisen_parameter": 1.4, "slope_cm-1_per_GPa": 2.1, "kinetic_energy_and_motion": "Bi 96%"}, {"frequency_cm-1": 62, "symmetry": "B1g", "allowed_in": "Raman", "gruneisen_parameter": 1.1, "slope_cm-1_per_GPa": 1.7, "kinetic_energy_and_motion": "Bi 98%"}, {"frequency_cm-1": 66, "symmetry": "B3g", "allowed_in": "Raman", "gruneisen_parameter": 0.9, "slope_cm-1_per_GPa": 1.5, "kinetic_energy_and_motion": "Bi 100%"}, {"frequency_cm-1": 66, "symmetry": "B2g", "allowed_in": "Raman", "gruneisen_parameter": 0.9, "slope_cm-1_per_GPa": 1.6, "kinetic_energy_and_motion": "Bi 97%"}, {"frequency_cm-1": 66, "symmetry": "B1u", "allowed_in": "infrared", "gruneisen_parameter": 2.2, "slope_cm-1_per_GPa": 3.8, "kinetic_energy_and_motion": "Bi 94%"}, {"frequency_cm-1": 68, "symmetry": "B3u", "allowed_in": "infrared", "gruneisen_parameter": 2.1, "slope_cm-1_per_GPa": 3.7, "kinetic_energy_and_motion": "Bi 90%"}, {"frequency_cm-1": 70, "symmetry": "Ag", "allowed_in": "Raman", "gruneisen_parameter": 1.7, "slope_cm-1_per_GPa": 3.1, "kinetic_energy_and_motion": "Bi 98%"}, {"frequency_cm-1": 70, "symmetry": "Au", "allowed_in": "neither Raman nor infrared", "gruneisen_parameter": 1.1, "slope_cm-1_per_GPa": 2.1, "kinetic_energy_and_motion": "Bi 100%"}, {"frequency_cm-1": 74, "symmetry": "Ag", "allowed_in": "Raman", "gruneisen_parameter": 0.2, "slope_cm-1_per_GPa": 0.5, "kinetic_energy_and_motion": "Bi 97%"}, {"frequency_cm-1": 76, "symmetry": "B2u", "allowed_in": "infrared", "gruneisen_parameter": 1.3, "slope_cm-1_per_GPa": 2.5, "kinetic_energy_and_motion": "Bi 100%"}, {"frequency_cm-1": 77, "symmetry": "B1u", "allowed_in": "infrared", "gruneisen_parameter": 0.1, "slope_cm-1_per_GPa": 0.2, "kinetic_energy_and_motion": "Bi 89%"}, {"frequency_cm-1": 77, "symmetry": "B3u", "allowed_in": "infrared", "gruneisen_parameter": 0.0, "slope_cm-1_per_GPa": 0.0, "kinetic_energy_and_motion": "Bi 91%"}, {"frequency_cm-1": 79, "symmetry": "B2g", "allowed_in": "Raman", "gruneisen_parameter": 1.6, "slope_cm-1_per_GPa": 3.2, "kinetic_energy_and_motion": "Bi 99%"}, {"frequency_cm-1": 84, "symmetry": "B2g", "allowed_in": "Raman", "gruneisen_parameter": 1.1, "slope_cm-1_per_GPa": 2.4, "kinetic_energy_and_motion": "Bi 96%"}, {"frequency_cm-1": 84, "symmetry": "B1u", "allowed_in": "infrared", "gruneisen_parameter": 0.9, "slope_cm-1_per_GPa": 1.9, "kinetic_energy_and_motion": "Bi 99%"}, {"frequency_cm-1": 85, "symmetry": "B3u", "allowed_in": "infrared", "gruneisen_parameter": 0.6, "slope_cm-1_per_GPa": 1.2, "kinetic_energy_and_motion": "Bi 99%"}, {"frequency_cm-1": 111, "symmetry": "B2g", "allowed_in": "Raman", "gruneisen_parameter": 0.5, "slope_cm-1_per_GPa": 1.3, "kinetic_energy_and_motion": "Bi 99%"}, {"frequency_cm-1": 115, "symmetry": "Ag", "allowed_in": "Raman", "gruneisen_parameter": 0.8, "slope_cm-1_per_GPa": 2.4, "kinetic_energy_and_motion": "Bi 99%"}, {"frequency_cm-1": 148, "symmetry": "Ag", "allowed_in": "Raman", "gruneisen_parameter": 0.5, "slope_cm-1_per_GPa": 2.0, "kinetic_energy_and_motion": "Ni 94%; stretches Ni–Bi"}, {"frequency_cm-1": 151, "symmetry": "B2g", "allowed_in": "Raman", "gruneisen_parameter": 0.7, "slope_cm-1_per_GPa": 2.6, "kinetic_energy_and_motion": "Ni 94%; stretches Ni–Bi"}, {"frequency_cm-1": 157, "symmetry": "Au", "allowed_in": "neither Raman nor infrared", "gruneisen_parameter": 0.6, "slope_cm-1_per_GPa": 2.5, "kinetic_energy_and_motion": "Ni 86%; stretches Ni–Bi"}, {"frequency_cm-1": 158, "symmetry": "B2u", "allowed_in": "infrared", "gruneisen_parameter": 0.7, "slope_cm-1_per_GPa": 2.7, "kinetic_energy_and_motion": "Ni 86%; stretches Ni–Bi"}, {"frequency_cm-1": 170, "symmetry": "B1u", "allowed_in": "infrared", "gruneisen_parameter": -0.3, "slope_cm-1_per_GPa": -1.3, "kinetic_energy_and_motion": "Ni 81%, Bi 19%; stretches Ni–Bi"}, {"frequency_cm-1": 173, "symmetry": "B3u", "allowed_in": "infrared", "gruneisen_parameter": -0.26, "slope_cm-1_per_GPa": -1.2, "kinetic_energy_and_motion": "Ni 80%, Bi 20%; stretches Ni–Bi"}, {"frequency_cm-1": 179, "symmetry": "B3u", "allowed_in": "infrared", "gruneisen_parameter": 0.56, "slope_cm-1_per_GPa": 2.6, "kinetic_energy_and_motion": "Ni 80%, Bi 20%; stretches Ni–Bi"}, {"frequency_cm-1": 183, "symmetry": "B1u", "allowed_in": "infrared", "gruneisen_parameter": 0.4, "slope_cm-1_per_GPa": 1.9, "kinetic_energy_and_motion": "Ni 79%, Bi 21%; stretches Ni–Bi"}, {"frequency_cm-1": 194, "symmetry": "Ag", "allowed_in": "Raman", "gruneisen_parameter": null, "slope_cm-1_per_GPa": null, "kinetic_energy_and_motion": "Ni 94%; stretches Ni–Bi"}, {"frequency_cm-1": 195, "symmetry": "B2g", "allowed_in": "Raman", "gruneisen_parameter": null, "slope_cm-1_per_GPa": null, "kinetic_energy_and_motion": "Ni 94%; stretches Ni–Bi"}, {"frequency_cm-1": 203, "symmetry": "B1g", "allowed_in": "Raman", "gruneisen_parameter": -0.13, "slope_cm-1_per_GPa": -0.7, "kinetic_energy_and_motion": "Ni 94%; stretches Ni–Bi"}, {"frequency_cm-1": 204, "symmetry": "B3g", "allowed_in": "Raman", "gruneisen_parameter": -0.15, "slope_cm-1_per_GPa": -0.8, "kinetic_energy_and_motion": "Ni 94%; stretches Ni–Bi"}], "bulk_modulus_GPa": 39, "percent_change_of_axes_for_1_percent_of_volume": {"a": 0.38, "b": 0.02, "c": 0.6}}, "ground_state": {"method": "r²SCAN+rVV10", "program": "dft", "energy_above_hull_meV_per_atom": 13, "magnetic_order": "none"}, "notes_on_the_results": {"notes": ["The lines at 50, 194 and 195 cm⁻¹ move too unevenly on the two sides to have a single slope. Squeezing and stretching give Grüneisen parameters of 3.70 and 0.47 at 50 cm⁻¹; 0.03 and −0.91 at 194 cm⁻¹; −0.04 and −0.99 at 195 cm⁻¹. Any other figure for such a line is the mean of the two sides', and counts as no value.", "If it's really a metal, free electrons largely hide the infrared lines.", "The lowest frequency is too near zero to tell whether the crystal would distort, since for such a vibration a real one under 20 cm⁻¹ can't be told from an imaginary one.", "A separate calculation of its harmonic spectrum, by frozen waves, found no imaginary mode at its own wavevectors."]}, "run_times": {"this_property": ["r²SCAN+rVV10 relaxation in a fixed cell, 8 runs (16 atoms, 216 k-points): from 45 s (5 steps) to 81 s (7 steps) on 16 vCPUs (Intel Xeon), summing to 7.4 min.", "r²SCAN+rVV10 finite-difference Γ-point phonons with their ground state, 3 runs (16 atoms, 216 k-points): 14 to 35 min each on 16 vCPUs, summing to 78 min.", "Together these used 23 vCPU-hours."]}}